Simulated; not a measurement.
{"formula": "Pd6Cu2Sn", "space_group": "C2/m", "property": "orbital make-up of the electronic states", "method": {"name": "r²SCAN, with Löwdin's projections of the states", "program": "our DFT code", "known_error": "In our tests on 61 crystals, our DFT code and VASP agreed within 0.05 eV on a centre and 1 point on a share nine times in ten, but another choice of orbitals often changes a share by 10 to 60% of itself, and typically moves a centre by 0.1 eV, or by 0.3 for an early metal's d and 0.7 for a metal's p."}, "notes": ["Our DFT code projects the states on free atoms' orbitals, made orthogonal by Löwdin's method, and our own script averages over energy, so counts and shares are approximate.", "A shell's centre is the mean energy of the middle 80% of its filled states, over all its element's atoms, and its marks are the means around their 10% and 90% points. Its count includes its share of the bonds, so a formally empty shell has one too.", "Energies are from the Fermi level, and states are counted down to −12 eV, or −17 for Sn 5s and Sn 5p. A shell may have gaps between its marks, so its centre is a mean and needn't be a level. Weight in a distant band can pull a mark far out, and the centre too.", "Densities of states are of both spins, and are converged to about 5%, except beside narrow peaks and in dips. Those at the Fermi level are averaged over about 0.1 eV, so beside a steep edge they take in its tail.", "The rest of the states lies in shells that aren't named, such as most elements' outer s, or in no orbital, as between the atoms. Most metals' empty p shells aren't projected on, so their neighbours' counts and shares take in part of that weight.", "These states are calculated without spin–orbit coupling, which would split Sn 5p."], "values": {"filled_shells": {"Pd 4d": {"electrons_per_atom": 9.4, "centre_eV": -2.76, "lower_mark_eV": -4.7, "upper_mark_eV": -0.8}, "Cu 3d": {"electrons_per_atom": 9.8, "centre_eV": -2.28, "lower_mark_eV": -3.8, "upper_mark_eV": -1.1}, "Sn 5s": {"electrons_per_atom": 1.3, "centre_eV": -8.34, "lower_mark_eV": -9.8, "upper_mark_eV": -2.1}, "Sn 5p": {"electrons_per_atom": 2.6, "centre_eV": -4.35, "lower_mark_eV": -6.1, "upper_mark_eV": -1.2}}, "states_at_the_fermi_level_per_eV_per_atom": 0.4, "mean_states_per_eV_per_atom_in_ranges_from_the_fermi_level": {"−1.5 to 0 eV": 1.38, "−0.3 to 0 eV": 0.63, "0 to 0.3 eV": 0.34, "0 to 1.5 eV": 0.34}, "shares_at_the_fermi_level_percent": {"Pd 4d": 70, "Sn 5p": 7, "Cu 3d": 7, "Sn 5s": 3, "the rest": 14}, "states_at_the_fermi_level_per_eV_per_atom_of_its_element": {"Pd 4d": 0.42, "Cu 3d": 0.12, "Sn 5s": 0.092, "Sn 5p": 0.26}}, "structure": {"cell": {"a": 8.433, "b": 4.019, "c": 8.107, "beta": 105.09}, "sites": [["Pd", "4i", 0.0051, 0, 0.3287], ["Pd", "4i", 0.3352, 0, 0.447], ["Pd", "4i", 0.339, 0, 0.1089], ["Cu", "4i", 0.3202, 0, 0.7635], ["Sn", "2a", 0, 0, 0]], "relaxed_in": "r²SCAN", "starting_structure": "a calculated one from the Alexandria database"}, "ground_state": {"method": "r²SCAN", "program": "our DFT code", "energy_above_hull_meV_per_atom": 36, "magnetic_order": "none"}, "notes_on_the_results": {"notes": ["Within 1.5 eV of the Fermi level the density of states, per eV and atom and averaged over about 0.1 eV, is highest (1.85) at the lower end of that range. Within 1.5 eV of the Fermi level it is lowest (0.26) at the upper end of that range."]}, "run_times": {"this_property": ["Our DFT code, r²SCAN single point with density of states (9 atoms, 500 k-points, 2,916-point k-mesh for the density of states): 48 s on 16 vCPUs (AMD EPYC)."]}}